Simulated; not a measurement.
{"formula": "C13H9BrF3N", "space_group": "P2_1/m", "property": "effective masses", "method": {"name": "r²SCAN+rVV10 without spin–orbit coupling or phonons, as the bare bands' conductivity masses, averaged over each edge's carriers at 300 K", "program": "The DFT code and BoltzTraP2 26.3.1"}, "notes": ["A carrier's mass is the harmonic mean over directions.", "The distance to the next band is the least at one k-point, among the states within 0.1 eV of the edge.", "Coordinates of k are in the reciprocal axes of the conventional cell.", "The remaining notes are on the crystal's structure and ground state.", "In a crystal of molecules, the gap in r²SCAN+rVV10 was typically 35 to 45% narrower than by G₀W₀ in our tests."], "caution": "Some of these results are doubtful; see the notes after them.", "values": {"electron_mass_mₑ": 3.1, "electron_masses_by_direction_mₑ": {"at 8° from the normal to the ab plane": 1.6, "along b": 3.9, "at 8° from a": 9.3}, "electron_density_of_states_mass_mₑ": 3.0, "effective_density_of_conduction_states_at_300_K_per_cm3": 1.3e+20, "conduction_bottom_at": "Γ", "distance_to_the_next_conduction_band_eV": 0.15, "hole_mass_mₑ": 4.2, "hole_masses_by_direction_mₑ": {"along b": 2.1, "at 12° from [10−1]": 4.8, "at 7° from [101]": 32}, "hole_density_of_states_mass_mₑ": 5.6, "effective_density_of_valence_states_at_300_K_per_cm3": 3.3e+20, "valence_top_at": "near k = (0.37, 0, 0.3)", "distance_to_the_next_valence_band_eV": 0.17}, "structure": {"cell": {"a": 7.651, "b": 6.857, "c": 10.684, "beta": 104.66}, "sites": [["C", "2e", 0.018, 0.25, 0.305], ["C", "2e", 0.0709, 0.25, 0.1873], ["C", "2e", 0.0962, 0.25, 0.5256], ["C", "2e", 0.0975, 0.25, 0.7522], ["C", "2e", 0.2219, 0.25, 0.6584], ["C", "2e", 0.6243, 0.25, 0.9386], ["C", "2e", 0.7025, 0.25, 0.179], ["C", "2e", 0.7593, 0.25, 0.067], ["C", "2e", 0.7808, 0.25, 0.4199], ["C", "2e", 0.8294, 0.25, 0.3001], ["C", "2e", 0.8992, 0.25, 0.6692], ["C", "2e", 0.9136, 0.25, 0.5327], ["C", "2e", 0.9448, 0.25, 0.0704], ["H", "2e", 0.2141, 0.25, 0.1928], ["H", "2e", 0.56, 0.25, 0.1753], ["H", "2e", 0.9868, 0.25, -0.0192], ["H", "4f", 0.1238, 0.1223, 0.8149], ["H", "4f", 0.1769, 0.6227, 0.3125], ["H", "4f", 0.3111, 0.123, 0.6706], ["N", "2e", 0.1492, 0.25, 0.418], ["Br", "2e", 0.5353, 0.25, 0.4242], ["F", "2e", 0.4529, 0.25, 0.9488], ["F", "4f", 0.357, 0.5922, 0.1332]], "relaxed_in": "r²SCAN+rVV10", "starting_structure": "a measured one from the Crystallography Open Database"}, "ground_state": {"method": "r²SCAN+rVV10", "program": "dft", "energy_above_hull_meV_per_atom": 244, "magnetic_order": "none"}, "notes_on_the_results": {"notes": ["HSE06 puts the valence top at zone-boundary point k = (0.5, 0, −0.5), so the holes' masses may differ from these.", "The remaining notes are on the crystal's structure and ground state.", "Its volume ends 7% smaller than in the measured structure from which it began. The calculation leaves out thermal and zero-point expansion."], "on_the_method": {"known_error": "We have no test on crystals of molecules or on bands as narrow as its electrons' and holes', whose masses depend strongly on the functional, and whose real carriers often hop as small polarons."}}, "run_times": {"this_property": ["r²SCAN+rVV10 single point with band energies, 6 runs (54 atoms, 18 k-points): from 8 s (bands at 1 k-point) to 72 s (bands at 320 k-points) on 16 vCPUs, summing to 2.9 min.", "BoltzTraP2, band interpolation and Boltzmann transport (54 atoms, 6 bands, 348 irreducible k-points): 4 s on 4 vCPUs (AMD EPYC).", "Together these used 47 vCPU-minutes."]}}